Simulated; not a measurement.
{"formula": "ZnMnSnO4", "space_group": "P4_122", "property": "magnetic ground state among collinear orders", "method": {"name": "r²SCAN+U (U = 1.7 eV on Mn)", "program": "dft", "known_error": "On oxides and halides with a U in our tests, it told rightly whether a magnet has a net moment or is an antiferromagnet in 158 of 184, missed measured ordered moments by 0.3 μB on average, and gave an order to 10 of 11 that really have none. Its competing phases and elements may have used one too. Put on one zero, their energies agreed within 0.13 meV per atom in nine of ten, but about one magnetic run in fifty ended in another state."}, "notes": ["The moments are spins alone, and a site's is that within a sphere whose radius is about 0.4 of its atom's shortest bond.", "A label such as O1 counts that element's sites, in the structure's order.", "The values with spin–orbit coupling rest on a further run, with no atom moved and the spins started along c. All the others leave it out.", "In our tests on oxides of divalent Mn or Ni, the gap in r²SCAN with a U was mostly too narrow, by up to 1.8 eV."], "caution": "Some of these results are doubtful; see the notes after them.", "values": {"magnetic_order": "antiferromagnetic", "kind_of_order_is_decided_in_this_method": true, "net_moment_μB_per_formula_unit": 0.0, "site_moments_μB": {"Mn": [4.08, -4.08], "O1": [0.03, -0.03], "O2": [0.03, -0.03]}, "with_spin_orbit": {"sizes_of_spin_moments_μB": {"Mn": 4.08}}, "without_it_on_the_same_k_points": {"sizes_of_spin_moments_μB": {"Mn": 4.08}}, "list_of_orders": [{"order": "the ground state's order (spins opposed in all of the Mn–Mn pairs at 3.80 Å, none at 6.21 Å and none at 6.23 Å)", "energy_meV_per_magnetic_atom": -14.9}, {"order": "spins opposed in 3/4 of the Mn–Mn pairs at 3.80 Å, half at 6.21 Å and half at 6.23 Å", "energy_meV_per_magnetic_atom": -12.5}, {"order": "spins opposed in half of the Mn–Mn pairs at 3.80 Å, half at 6.21 Å and all at 6.23 Å", "energy_meV_per_magnetic_atom": -9.0}, {"order": "spins opposed in half of the Mn–Mn pairs at 3.80 Å, all at 6.21 Å and none at 6.23 Å", "energy_meV_per_magnetic_atom": -8.8}, {"order": "parallel spins", "energy_meV_per_magnetic_atom": 0}]}, "structure": {"cell": {"a": 6.229, "c": 8.743}, "sites": [["Zn", "4a", 0, 0.2292, 0], ["Mn", "4c", 0.2506, 0.2506, 0.375], ["Sn", "4b", 0.5, 0.2383, 0], ["O", "8d", 0.0204, 0.2562, 0.7585], ["O", "8d", 0.259, 0.4763, 0.987]], "relaxed_in": "r²SCAN+U (U = 1.7 eV on Mn)", "starting_structure": "a calculated one from the Open Quantum Materials Database"}, "ground_state": {"method": "r²SCAN+U", "program": "dft", "energy_above_hull_meV_per_atom": 0}, "notes_on_the_results": {"notes": ["By their coarse meshes of k-points, the list's energies can be several meV off.", "Spins are opposed in all of the Mn–Mn pairs at 3.80 Å. The spins form alternating (110) layers, 2.2 Å apart.", "This is the lowest state found from 11 collinear starts. The list's distances and energies, per Mn, are from rougher runs with fewer k-points, on the structure relaxed from parallel spins. With the full k-points, and relaxed only where that promised a gain, this state lies 14.9 meV per Mn below parallel spins. Relaxing this order promised next to no gain, so its structure is the one to which the parallel start relaxed. The list leaves out further states, from −8.1 up."]}}